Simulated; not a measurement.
{"formula": "Na2BaTi2Si4O14", "space_group": "Ima2", "property": "Pockels effect", "method": {"name": "r²SCAN perturbation theory for χ⁽²⁾, the Raman tensors, the Born charges and the vibrations at Γ, in a clamped cell at 0 K and at low optical frequency", "program": "The DFT code, with our own scripts for combining those by Veithen, Gonze and Ghosez's formula", "known_error": "In our tests of χ⁽²⁾, from which the electrons' part follows, on 17 crystals with gaps over 1.5 eV in r²SCAN, a main entry was typically 15% from the one measured with infrared light and at worst 3 times it, in NaNO₂, and small entries were far rougher."}, "notes": ["The electrons' response keeps r²SCAN's own gap, which is about 3.9 eV on its k-mesh, though a mesh can miss the band edges. The electrons' part of r doesn't rest on the vibrations, and is given for its own best directions.", "The remaining notes are on the crystal's structure and ground state.", "In a wide-gap oxide of Ti, V, Nb, Ta, Mo or W, the gap in r²SCAN is typically 0 to 15% below the measured edge of absorption, by our tests."], "values": {"largest_r_pm_per_V": null, "largest_n3r_pm_per_V": null, "largest_n3r_over_the_permittivity_along_the_field_pm_per_V": null, "largest_electrons_part_pm_per_V": 2.33, "refractive_indices_for_light_polarised": {"along a": 1.745, "along b": 1.753, "along c": 1.779}}, "measured": ["Measured: refractive index 1.727 (batisite, at 589 nm, least principal value).", "Measured: refractive index 1.732 (batisite, at 589 nm, middle principal value).", "Measured: refractive index 1.789 (batisite, at 589 nm, greatest principal value)."], "structure": {"cell": {"a": 10.413, "b": 13.918, "c": 8.1}, "sites": [["Na", "4a", 0, 0, 0], ["Na", "4b", 0.25, 0.1509, 0.0064], ["Ba", "4b", 0.25, 0.7489, 0.5015], ["Ti", "4b", 0.25, 0.5316, 0.7725], ["Ti", "4b", 0.25, 0.5333, 0.2747], ["Si", "8c", 0.0297, 0.1445, 0.2962], ["Si", "8c", 0.0298, 0.1452, 0.6925], ["O", "4b", 0.25, 0.5343, 0.9838], ["O", "4b", 0.25, 0.5474, 0.4856], ["O", "8c", 0.0367, 0.1409, 0.4943], ["O", "8c", 0.0892, 0.2492, 0.2422], ["O", "8c", 0.1173, 0.0659, 0.7809], ["O", "8c", 0.1192, 0.0647, 0.2121], ["O", "8c", 0.1188, 0.6387, 0.7383], ["O", "8c", 0.1191, 0.6405, 0.2478]], "relaxed_in": "r²SCAN", "starting_structure": "a calculated one from the Materials Project"}, "ground_state": {"method": "r²SCAN", "program": "dft", "energy_above_hull_meV_per_atom": 15, "magnetic_order": "none"}, "notes_on_the_results": {"notes": ["No r is given. A vibration at Γ is imaginary, at 80i cm⁻¹, so in r²SCAN the crystal would distort, unless zero-point motion or heat holds it. The ions' response is given only at a minimum. That vibration's kinetic energy is 93% O. Moving the atoms along the vibration at 80i cm⁻¹ would lower the space group to Cm."]}, "run_times": {"this_property": ["r²SCAN DFPT Raman tensors and χ⁽²⁾ with their ground state (46 atoms, 2×2×2 k-mesh, 3×3×3 k-mesh for the density and further k-points of its own for the field's response): 13 min on 16 vCPUs (Intel Xeon).", "r²SCAN DFPT Γ-point phonons, permittivity and Born charges with their ground state (46 atoms, 3×3×3 k-mesh, further k-points of its own for the field's response): 7.5 min on 16 vCPUs (Intel Xeon).", "Together these used 5.6 vCPU-hours."]}}